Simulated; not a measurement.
{"formula": "Ba6RhPtAu", "space_group": "P-31c", "property": "relaxed structure and formation energy", "method": {"name": "r²SCAN", "program": "our DFT code", "known_error": "On alloys and other crystals with few anions or none in our tests, it missed measured formation enthalpies by 0.05 eV per atom and volumes by 1.5% on average. Its competing phases and elements may have used any of our builds. Put on one zero, their energies agreed within 0.13 meV per atom in nine of ten, but about one magnetic run in fifty ended in another state."}, "notes": ["A learned potential took the relaxation's first steps, and DFT finished it. No distortion of lower symmetry was looked for, except any that an order of spins or orbitals brings, so the crystal may be unstable against one.", "The values with spin–orbit coupling rest on a further run, with no atom moved. All the others leave it out. In our tests on six compounds, our DFT code and VASP differed by 0.01 eV per atom on average in the coupling's effect on the formation energy.", "The hull is built from a list of measured and predicted phases of these elements, in the same method. Most of those were relaxed by a learned potential and then loosely by DFT, which in a few left the potential's cell as it was.", "In our tests the cohesive energies of 22 transition metals missed by 0.4 eV per atom on average, and a compound carries its elements' errors in proportion.", "The states at the Fermi level are averaged over about 0.1 eV.", "The formation energy is relative to bcc Ba, fcc Rh, fcc Pt and fcc Au.", "Our list of phases has no other structure of this formula, so none was compared."], "structure": {"cell": {"a": 7.824, "c": 15.088}, "sites": [["Ba", "12i", 0.007, 0.347, 0.1347], ["Rh", "2c", "1/3", "2/3", 0.25], ["Pt", "2d", "2/3", "1/3", 0.25], ["Au", "2b", 0, 0, 0]], "relaxed_in": "r²SCAN", "before_relaxation": {"source": "a calculated one from the Alexandria database", "space_group": "P-31c", "cell": {"a": 7.905, "c": 15.14}, "sites": [["Ba", "12i", 0.0058, 0.3462, 0.1339], ["Rh", "2c", "1/3", "2/3", 0.25], ["Pt", "2d", "2/3", "1/3", 0.25], ["Au", "2b", 0, 0, 0]]}}, "values": {"formation_energy_eV_per_atom": -0.508, "energy_above_hull_meV_per_atom": 10, "cohesive_energy_eV_per_atom": 3.48, "band_gap_eV": 0.0, "states_at_fermi_level_per_eV_per_atom": 0.57, "unenhanced_sommerfeld_coefficient_mJ_per_K2_per_mol_of_atoms": 1.35, "density_g_per_cm3": 5.48, "volume_Å3_per_atom": 44.44, "magnetic_order": "none", "formation_energy_with_spin_orbit_eV_per_atom": -0.486, "band_gap_with_spin_orbit_eV": 0.0, "states_at_fermi_level_with_spin_orbit_per_eV_per_atom": 0.56, "dimensions_of_bonding": 3, "is_polar": false, "nearest_neighbours_Å": {"Ba–Rh": 3.07, "Ba–Pt": 3.14, "Ba–Au": 3.37}, "neighbours": {"Ba": "1 Rh at 3.07 Å, 1 Pt at 3.14 Å and 1 Au at 3.37 Å", "Rh": "6 Ba at 3.07 Å [octahedron]", "Pt": "6 Ba at 3.14 Å [octahedron, angles 85 to 92°]", "Au": "6 Ba at 3.37 Å [octahedron]"}, "lowest_mixture_of_other_formulas": [{"formula": "Ba5RhAu2", "space_group": "Pbam", "share_of_atoms": 0.444, "formation_energy_eV_per_atom": -0.512, "structure_is_by_analogy": true}, {"formula": "Ba2Pt", "space_group": "R-3m", "share_of_atoms": 0.333, "formation_energy_eV_per_atom": -0.723, "structure_is_from": "Alexandria"}, {"formula": "Ba3Rh", "space_group": "C2/m", "share_of_atoms": 0.222, "formation_energy_eV_per_atom": -0.224, "structure_is_by_analogy": true}], "energy_above_that_mixture_meV_per_atom": 10}, "notes_on_the_results": {"notes": ["No lower state came from starting with parallel spins."]}, "run_times": {"relaxation_and_ground_state": ["The learned potential PET-MAD, first guess at the structure, which DFT may not use (18 atoms): 14 s on 4 vCPUs (AMD EPYC).", "Our DFT code, r²SCAN single point, 2 runs (18 atoms): 19 s (48 k-points, light settings) and 57 s (18 k-points, spin-polarised) on 4 vCPUs (AMD EPYC).", "Our DFT code, r²SCAN single point, 2 runs (18 atoms, 48 k-points, spin-polarised, light settings): 13 to 14 s each on 16 vCPUs (AMD EPYC).", "Our DFT code, r²SCAN relaxation, 2 runs (18 atoms): 18 s (75 k-points, 5 steps) and 22 s (150 k-points, 2 steps) on 16 vCPUs (AMD EPYC).", "Our DFT code, r²SCAN single point with band energies (18 atoms, 75 k-points, bands at 54 k-points): 23 s on 16 vCPUs (AMD EPYC).", "Our DFT code, r²SCAN single point with density of states (18 atoms, 32 k-points, 256-point k-mesh for the density of states): 15 s on 16 vCPUs (AMD EPYC).", "Our DFT code, r²SCAN+SOC single point with density of states (18 atoms, 32 k-points, 256-point k-mesh for the density of states): 47 s on 16 vCPUs (AMD EPYC).", "Together these used 47 vCPU-minutes."]}}